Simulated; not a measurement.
{"formula": "Ba2CdPaS5", "space_group": "Cmc2_1", "property": "Bader charges", "method": {"name": "r²SCAN+rVV10, with Bader's analysis of the density", "program": "our DFT code", "known_error": "In our tests on over 100 crystals, our DFT code's and VASP's mean charges of an element differed by 0.01 e in the median, and by about 0.3 e at most, in perchlorates, where our DFT code's match a calculation with all the electrons."}, "notes": ["Sites are numbered by element in the order of the structure's list, and are given only where an element's atoms differ by 0.05 e or more.", "A Bader charge is not an oxidation state: in a salt it's usually smaller, and in an alloy it also counts how the atoms share the space.", "Our own script averages the atoms' charges, and gives any maximum of the density on a bond between two like atoms of a non-metal or metalloid to those atoms.", "The values leave out spin–orbit coupling.", "The remaining notes are on the crystal's structure and ground state.", "Few compounds of Pa have been made, so a missing competing phase is likelier than usual.", "A partly filled 5f shell has several states in r²SCAN, and a calculation can end in one that is up to 0.1 eV per atom above the lowest, with another gap and another ranking of the magnetic orders.", "r²SCAN puts the filled 5f levels of protactinium too high and the empty ones too low, so the real gap may be much wider than r²SCAN's.", "With spin–orbit coupling a gap in r²SCAN+rVV10 is usually too narrow, so it needn't be nearer the real one than the gap without.", "r²SCAN+rVV10 can choose the wrong magnetic order, or give one to a crystal that really has none."], "caution": "The crystal's structure or ground state is in some doubt; see the notes after the results.", "values": {"mean_charges_e": {"Ba": 1.49, "Cd": 0.87, "Pa": 2.21, "S": -1.21}, "charges_of_unlike_sites_e": {"S1": -1.05, "S2": -1.25, "S3": -1.26, "S4": -1.3, "S5": -1.2}, "mean_basin_volumes_Å3": {"Ba": 26.2, "Cd": 19.3, "Pa": 20.5, "S": 29.9}}, "structure": {"cell": {"a": 4.208, "b": 17.795, "c": 12.902}, "sites": [["Ba", "4a", 0, 0.1082, 0], ["Ba", "4a", 0, 0.1277, 0.3781], ["Cd", "4a", 0, 0.4661, 0.2321], ["Pa", "4a", 0, 0.2085, 0.6751], ["S", "4a", 0, 0.0562, 0.6302], ["S", "4a", 0, 0.2861, 0.0361], ["S", "4a", 0, 0.3077, 0.3145], ["S", "4a", 0, 0.3589, 0.6856], ["S", "4a", 0, 0.4959, 0.9142]], "relaxed_in": "r²SCAN+rVV10", "starting_structure": "a calculated one from the Alexandria database"}, "ground_state": {"method": "r²SCAN+rVV10", "program": "our DFT code", "energy_above_hull_meV_per_atom": 17, "magnetic_order": "antiferromagnetic"}, "notes_on_the_results": {"notes": ["The remaining notes are on the crystal's structure and ground state.", "The ground state's moments on protactinium are the spins alone, without the orbital moments that spin–orbit coupling brings. The real moments on protactinium, and their order, may be quite different, or they may vanish.", "The ground state's band edges weren't searched for again with spin–orbit coupling, so its gap with that may be too wide."]}, "run_times": {"this_property": ["Our DFT code, r²SCAN+rVV10 single point with Bader charges (36 atoms, 48 k-points, spin-polarised): 4.5 min on 16 vCPUs (Intel Xeon)."]}}